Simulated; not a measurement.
{"property": "XPS core-level shifts at a defect", "host": "bulk hexagonal BN", "formula": "BN", "space_group": "P6_3/mmc", "defect": "C on a site of B next to Si on a site of B", "symbol": "C_B–Si_B(0)", "charge": 0, "series": ["Core-level shifts of Si in bulk hexagonal BN", "Core-level shifts of C in bulk hexagonal BN", "Core-level shifts of the host's atoms around a guest on a site of B next to Si on a site of B in bulk hexagonal BN"], "method": "Every value is calculated by DFT, and not measured, in the plane-wave PAW program VASP 6.6.1. The cell has 168 sites, on the measured lattice (Wyckoff, Crystal Structures, volume 1, 1963), with one mean-value k-point, a cutoff of 410 eV and the PAW files B_GW, C, N and Si_GW. The start is the lowest state of this charge in an earlier search of many sites, shapes and spins, in r²SCAN and HSE06. Its relaxation is in the meta-GGA r²SCAN, as a closed shell. That state's bonds, charges and core levels are used to choose at most three atoms, within 5.5 Å of the defect. On that structure, r²SCAN, the screened hybrid HSE06 and the GGA PBEsol give each one's binding energy as the difference of two total energies (ΔSCF), without and with a whole core hole. Its electron leaves the cell, the valence electrons relax, and the atoms and the other core electrons are held. The hole has no spin, and there is no spin–orbit coupling. Such an energy holds a constant of the PAW file, so only its shift is given, from a reference in the same supercell. Our own code aligns each cell with the perfect one by its far atoms' core levels, and takes out the potential of a charged defect's images, as Kumagai and Oba's point charges (Phys. Rev. B 89, 195205) in the crystal's calculated static permittivity. Bader charges are from critic2, with the smooth valence density summed in the whole density's basins, so they can differ from all-electron ones. The warm-ups start from neutral atoms' density, which in a charged cell draws a harmless warning from VASP's mixer (BRMIX).", "definitions": "A positive shift is to a higher binding energy. It's that between two peaks of one sample, with one Fermi level, in the limit of few defects. A defect that moves the Fermi level also moves all the peaks together, which isn't counted. A charged defect's own potential is counted, with no screening by free carriers or by a nearby defect of the other sign. The initial-state part is from the Kohn–Sham core level in the ground state, and the screening part is the rest, which is negative where the electrons screen the hole better than at the reference. The final state is the one that an SCF with a closed shell reached, and there are no satellites, widths or intensities. Few atoms lie beside a dilute defect, so a shift doesn't show that its peak could be seen. A small v is a vacancy.", "lab_check": "This method missed its lab check, whose mark was a mean miss of 25%. On 36 shifts of a host's atom with one or two known bonds changed, r²SCAN's mean miss was 0.63 eV, or 56% of the measured shifts' mean size (59% in HSE06 and 52% in PBEsol). Of the 34 that were measured at 0.3 eV or more, it gave 33 the right sign and 1 almost no shift, but it gave the smaller shift of Si–H in silicon the wrong sign. All are lines of O, C, Si, Ge or As, so no metal's line was checked, and none was measured at a lone defect in a bulk crystal. They are of the same bond at a surface, at an interface or in a film, where its strain, screening and charge differ. Our shift was too large in 13 of the 14 where our defect was charged (mostly O–H), and too small in 15 of the 22 where it was neutral. On 6 shifts between two forms of a guest, mostly in heavily doped or implanted samples, r²SCAN's mean miss was 2.55 eV (89%), with every sign right. Most of that miss is from two shifts in SiO₂ between forms of opposite charge, which it made about 2.5 times too large.", "known_error": "In our tests in r²SCAN, a cell about twice as large moved 35 shifts at 16 charged defects by a mean 0.02 eV (1.5% of their mean size) and at most 0.08, and 12 shifts at 6 neutral ones by a mean 0.04 eV (6%) and at most 0.15, at a deep defect in silicon. A cutoff of 600 eV with harder PAW files for the light elements moved 20 shifts by a mean 0.01 eV (0.7%). Like atoms' core levels in the perfect cells differ by up to 0.04 eV, and mostly by under 0.01, so a shift of under 0.1 eV means little. Searching 61 defects again, with three times the random moves, found a lower state at 7 of their 183 stable charges (4%).", "notes": ["In our tests on a few gas molecules, the frozen core of this PAW file for Si made Si 2p shifts about 10% larger than all-electron ΔSCF's in PySCF with bonds to F or Cl, and about 20% with bonds to O."], "lines": [{"line": "Si 2p", "atom": "Si1", "which": "the defect's own Si", "neighbours_in_r²SCAN": "3 N at 1.75 to 1.82 Å", "Bader_charge_in_r²SCAN_e": 1.78, "against": "the line of Si_B(+1) in the same crystal", "note": "With the hole the far atoms feel only part of the charge that they do of a hole in the perfect crystal (68% in r²SCAN, 69% in HSE06 and 67% in PBEsol). So some charge may have fallen towards that hole, or another final state may lie close by, and this shift is less sure.", "shift_eV": {"r²SCAN": -3.38, "HSE06": -3.42, "PBEsol": -3.11}, "agreement_between_methods": "The three methods agree on the sign. They span 0.31 eV, or 9% of their mean size.", "parts_in_r²SCAN_eV": {"initial_state": -3.06, "screening": -0.32}, "alignment_and_images_included_in_r²SCAN_eV": -0.71, "reference_sites_in_r²SCAN": [{"neighbours": "4 N at 1.66 to 1.96 Å", "Bader_charge_e": 3.06}]}, {"line": "C 1s", "atom": "C2", "which": "the defect's own C", "neighbours_in_r²SCAN": "3 N at 1.33 to 1.40 Å", "Bader_charge_in_r²SCAN_e": 1.62, "against": "the line of C_N(-1) in the same crystal", "note": "With the hole the far atoms feel only part of the charge that they do of a hole in the perfect crystal (53% in r²SCAN, 51% in HSE06 and 54% in PBEsol). So some charge may have fallen towards that hole, or another final state may lie close by, and this shift is less sure.", "shift_eV": {"r²SCAN": 7.97, "HSE06": 8.21, "PBEsol": 7.49}, "agreement_between_methods": "The three methods agree on the sign. They span 0.72 eV, or 9% of their mean size.", "parts_in_r²SCAN_eV": {"initial_state": 8.7, "screening": -0.73}, "alignment_and_images_included_in_r²SCAN_eV": 0.77, "reference_sites_in_r²SCAN": [{"neighbours": "3 B at 1.46 Å", "Bader_charge_e": -2.5}]}, {"line": "N 1s", "atom": "N3", "which": "the N whose bonds the defect changes most, or one of several such, which is on or near a site of its own, 1.3 Å from the nearest part of the defect", "neighbours_in_r²SCAN": "1 C at 1.33 Å, 1 B at 1.47 Å and 1 Si at 1.82 Å", "Bader_charge_in_r²SCAN_e": -1.85, "against": "the line of N in the perfect crystal", "shift_eV": {"r²SCAN": 0.65, "HSE06": 0.65, "PBEsol": 0.61}, "agreement_between_methods": "The three methods agree on the sign. They span 0.04 eV, or 6% of their mean size.", "parts_in_r²SCAN_eV": {"initial_state": 0.93, "screening": -0.28}, "alignment_and_images_included_in_r²SCAN_eV": 0.08, "reference_sites_in_r²SCAN": [{"neighbours": "3 B at 1.45 Å", "Bader_charge_e": -2.22}]}], "structure_in_r²SCAN": {"shape": "One Si lies 0.75 Å from a 3-fold site of B, with 3 N at 1.75 to 1.82 Å. One C lies on a 3-fold site of B, with 3 N at 1.33 to 1.40 Å. Those two atoms are 2.71 Å apart.", "largest_force_eV_per_Å": 0.03, "triplet_above_the_closed_shell_at_this_structure_and_k_point_eV": 1.35, "nearest_and_most_shifted_atoms": {"columns": "atom, x, y and z (Å from the defect's middle), Bader charge (e), and initial-state shift (eV; B 1s, C 1s, N 1s and Si 2p) from its own site in the perfect crystal, or for one of the defect's own atoms from its reference", "rows": ["Si1 -1.282 0.008 -0.436 +1.78 -3.06", "C2 1.282 -0.008 0.436 +1.62 +8.70", "N3 0.149 -0.696 0.436 -1.85 +0.93", "N4 2.488 -0.682 0.402 -1.85 +1.65", "N5 1.254 1.392 0.361 -1.82 +1.60", "N6 -2.590 -0.744 0.458 -2.25 -0.91", "N7 -1.273 1.551 0.400 -2.26 -0.81", "B8 2.497 -2.160 0.375 +2.21 +0.61", "B9 3.761 0.034 0.346 +2.22 +0.51", "B10 0.038 -2.161 0.426 +2.22 +0.56", "B11 2.502 2.165 0.327 +2.22 +0.56", "B12 -0.029 2.194 0.410 +2.22 +0.31", "B13 -2.548 -2.156 0.446 +2.22 -0.22", "B14 -3.799 0.008 0.437 +2.22 -0.28", "B15 -2.526 2.224 0.415 +2.22 -0.26", "N16 3.753 1.463 0.320 -2.22 +0.37"]}, "references": {"C_N(-1)": "One C lies on a 3-fold site of N, with 3 B at 1.46 Å.", "Si_B(+1)": "One Si lies 0.85 Å from a 3-fold site of B, with 4 N at 1.66 to 1.96 Å."}, "primitive_cell_Å": ["2.5040 0.0000 0.0000", "-1.2520 2.1685 0.0000", "0.0000 0.0000 6.6610"], "supercell_matrix": [[-2, 3, -1], [-2, 3, 1], [5, 3, -1]], "nearest_image_Å": 12.8}, "run_times": ["r²SCAN relaxation in VASP, with core levels and a triplet's single point, 3 runs (168 atoms): 270 to 388 s each on 16 vCPUs (AMD EPYC, Intel Xeon).", "r²SCAN relaxation of the perfect cell in VASP, with core levels (168 atoms): 107 s on 16 vCPUs (AMD EPYC).", "r²SCAN single point in VASP, and its Bader charges in critic2, 4 runs (168 atoms): 140 to 213 s each on 16 vCPUs (AMD EPYC, Intel Xeon).", "r²SCAN single points without a core hole and with each, in VASP, from a semilocal warm-up, 4 runs (168 atoms): 156 to 834 s each on 16 vCPUs (AMD EPYC, Intel Xeon).", "HSE06 single point without a core hole, in VASP, from a semilocal warm-up, 4 runs (168 atoms): 356 to 569 s each on 16 vCPUs (AMD EPYC, Intel Xeon).", "HSE06 single point with a core hole, in VASP, from a semilocal warm-up, 6 runs (168 atoms): 364 to 789 s each on 16 vCPUs (AMD EPYC, Intel Xeon).", "PBEsol single points without a core hole and with each, in VASP, from a semilocal warm-up, 4 runs (168 atoms): 129 to 359 s each on 16 vCPUs (AMD EPYC, Intel Xeon).", "PBEsol single point without a core hole, in VASP, from a semilocal warm-up (168 atoms): 57 s on 16 vCPUs (AMD EPYC)."]}